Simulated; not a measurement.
{"formula": "LiN3", "space_group": "C2/m", "property": "point defect", "of": {"defect": "Li vacancy"}, "method": {"name": "HSE06 supercell at one k-point, with the atoms held where r²SCAN left them after a search in PBEsol, and corrected for its size", "program": "VASP 6.6.1, with our DFT code for the band gap and the permittivities, and pydefect 0.10.1 for the correction"}, "notes": ["Charges from +3 to −1 were calculated, in a supercell of 72 atoms whose images lie 9.7 Å apart. There, at one mean-value k-point, away from Γ, VASP relaxed 16 defect structures with PBEsol, and then, with r²SCAN, the best at each charge that the defect held. A relaxation stops, often at its first step in the second functional, once it is predicted to gain under 4 meV more in the first or 8 meV in the second, and that gain is counted. One that runs out of steps may have up to 50 meV left. The size correction (after Kumagai and Oba) uses a static permittivity of 6.6 to 13.4 by axis.", "The remaining notes are on the crystal's structure and ground state.", "r²SCAN makes azides too stable beside N₂. So an azide can seem stable though the real one would release energy by giving off N₂.", "The gap in r²SCAN is typically 20 to 30% too narrow, by our tests."], "caution": "Some of these results are doubtful; see the notes after them.", "values": {"stable_charges": null, "transition_levels": null}, "structure": {"cell": {"a": 5.541, "b": 3.296, "c": 4.849, "beta": 105.03}, "sites": [["Li", "2a", 0, 0, 0], ["N", "2d", 0, 0.5, 0.5], ["N", "4i", 0.3849, 0, 0.2605]], "relaxed_in": "r²SCAN", "starting_structure": "a calculated one from the Materials Project"}, "ground_state": {"method": "r²SCAN", "program": "our DFT code", "energy_above_hull_meV_per_atom": 52, "magnetic_order": "none"}, "notes_on_the_results": {"notes": ["VASP then ran HSE06 on three of the defect's structures and on the perfect cell, with the atoms held. Those are the states that were stable in r²SCAN or might become so, and the hybrid hasn't tested any other charge. The valence-band top is the perfect cell's highest level, moved by r²SCAN's step from its k-point to the true top, and the gap of 5.0 eV is HSE06's by our DFT code.", "Its levels in HSE06 aren't settled, since not every run finished soundly.", "Counting from the valence-band top, the study from r²SCAN's energies, in the same gap, has (+1/−1) at 2.76 eV.", "These further numbers aren't settled. By HSE06's own states, at +1 and −1, (+1/−1) lies 1.98 eV below the conduction-band bottom."], "on_the_method": {"known_error": "This sort of defect wasn't checked systematically, but donors' levels deeper than 0.1 eV were 0.3 eV from measured ones on average, and anion vacancies' 0.5 eV."}}, "run_times": {"this_property": ["Our DFT code, r²SCAN single point (4 atoms, 196 k-points): 6 s on 4 vCPUs (Intel Xeon).", "Our DFT code, HSE06 single point with band energies (4 atoms, 147 k-points, bands at 6 k-points): 8 s on 16 vCPUs (Intel Xeon).", "Our DFT code, r²SCAN single point with band energies (4 atoms, 405 k-points, bands at 4 k-points): 9 s on 4 vCPUs (Intel Xeon).", "Our DFT code, r²SCAN DFPT Γ-point phonons, permittivity and Born charges with their ground state (4 atoms, 196 k-points, further k-points of its own for the field's response): 13 s on 4 vCPUs (AMD EPYC).", "pydefect, finite-size charge corrections, 17 runs: 2 to 3 s each on 4 vCPUs, summing to 37 s.", "Its runs, timed or not, include those on the perfect crystal, and the semilocal search for the defect's structures."]}}